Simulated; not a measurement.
{"formula": "Y2(CN2)3", "space_group": "C2/m", "property": "Seebeck coefficient against doping and temperature", "of": {"carriers": "electrons"}, "method": {"name": "Boltzmann equation at a constant relaxation time, on HSE06's bands with spin–orbit coupling, as our own script fitted them to its levels and r²SCAN's", "program": "The DFT code and BoltzTraP2 26.3.1", "known_error": "In our only tests with gaps over 1 eV in r²SCAN, on three oxides and TiCoSb, whose gaps reach 2.2 eV, it fell short of all 14 measured coefficients, typically by a third."}, "notes": ["BoltzTraP2 interpolated the bands from 541 k-points that symmetry leaves distinct, and misses further points near the edges by about 1 meV.", "Each mass is that of one parabolic band with as many electrons and the same conductivity or Seebeck coefficient.", "While one sign of carrier conducts, the coefficient depends on how the relaxation time changes with energy, and not on its length. The second set of values has scattering in proportion to the density of states, which in doped crystals missed measurements by more, nearly always falling short, and sometimes had the wrong sign.", "The highest power factor is sought among the dopings of 10¹⁷ to 10²¹ per cm³ that give the coefficient the carriers' own sign, and leave the Fermi level within 0.5 eV of the gap.", "Doping only moves the Fermi level in the static crystal's bands, which is crude at 10²¹ per cm³. Phonon drag and polarons are left out, and whether the crystal can be so doped or so heated isn't calculated.", "The remaining notes are on the crystal's structure and ground state.", "The gap in r²SCAN is typically 20 to 30% too narrow, by our tests."], "caution": "Some of these results are doubtful; see the notes after them.", "values": {"net_doping_per_cm3": [1e+18, 1e+19, 1e+20, 1e+21], "seebeck_coefficient_microvolt_per_K": {"300 K": [-593, -394, -197, -35], "600 K": [-651, -453, -254, -68], "900 K": [-684, -486, -287, -94]}, "seebeck_coefficient_with_scattering_by_density_of_states_microvolt_per_K": {"300 K": [-587, -389, -195, -35], "600 K": [-650, -451, -253, -66], "900 K": [-682, -484, -285, -89]}, "seebeck_coefficient_by_axis_microvolt_per_K": {"best conducting": {"300 K": [-592, -394, -196, -34], "600 K": [-650, -452, -253, -67], "900 K": [-683, -484, -286, -93]}, "second": {"300 K": [-597, -399, -201, -39], "600 K": [-657, -459, -261, -73], "900 K": [-691, -492, -294, -98]}, "third": {"300 K": [-593, -395, -198, -37], "600 K": [-653, -455, -256, -72], "900 K": [-688, -490, -292, -101]}}, "conductivity_over_relaxation_time_1e18_per_ohm_m_s": {"300 K": [0.034, 0.34, 3.4, 33], "600 K": [0.034, 0.34, 3.4, 32], "900 K": [0.033, 0.33, 3.3, 32]}, "conductivity_over_relaxation_time_by_axis_1e18_per_ohm_m_s": {"best conducting": {"300 K": [0.088, 0.88, 8.7, 82], "600 K": [0.086, 0.86, 8.5, 81], "900 K": [0.084, 0.84, 8.4, 79]}, "second": {"300 K": [0.012, 0.12, 1.2, 13], "600 K": [0.013, 0.13, 1.3, 13], "900 K": [0.013, 0.13, 1.3, 13]}, "third": {"300 K": [0.0031, 0.031, 0.3, 3.0], "600 K": [0.003, 0.03, 0.3, 3.0], "900 K": [0.003, 0.03, 0.3, 3.0]}}, "fermi_level_above_the_conduction_band_bottom_eV": {"300 K": [-0.12, -0.06, 0.01, 0.2], "600 K": [-0.28, -0.16, -0.04, 0.2], "900 K": [-0.46, -0.28, -0.09, 0.19]}, "conductivity_mass_in_electron_masses": {"300 K": [0.82, 0.82, 0.82, 0.86], "600 K": [0.83, 0.83, 0.84, 0.87], "900 K": [0.85, 0.85, 0.85, 0.89]}, "seebeck_mass_in_electron_masses": {"300 K": [2.2, 2.1, 2.0, 1.2], "600 K": [1.7, 1.7, 1.6, 1.2], "900 K": [1.5, 1.5, 1.4, 1.1]}, "highest_power_factor_over_relaxation_time_1e10_W_per_m_K2_s": {"300 K": 14, "600 K": 26, "900 K": 37}, "doping_at_that_power_factor_per_cm3": {"300 K": 1e+20, "600 K": 3e+20, "900 K": 4e+20}, "seebeck_coefficient_at_that_power_factor_microvolt_per_K": {"300 K": -168, "600 K": -169, "900 K": -172}, "gap_of_these_bands_eV": 3.57}, "structure": {"cell": {"a": 14.299, "b": 3.779, "c": 5.219, "beta": 95.94}, "sites": [["Y", "4i", 0.1342, 0, 0.5704], ["C", "2a", 0, 0, 0], ["C", "4i", 0.3284, 0, 0.9057], ["N", "4i", 0.0119, 0, 0.2354], ["N", "4i", 0.31, 0, 0.6682], ["N", "4i", 0.3434, 0, 0.1376]], "relaxed_in": "r²SCAN", "starting_structure": "a calculated one from the Materials Cloud three-dimensional crystals database, as copied in the data set Massive Atomic Diversity"}, "ground_state": {"method": "r²SCAN", "program": "dft", "energy_above_hull_meV_per_atom": 0, "magnetic_order": "none"}, "notes_on_the_results": {"notes": ["The bands are r²SCAN's, corrected by a fit to HSE06's own levels at 61 k-points. Near the edges the fit misses a point that is left out of it by about 1 meV, on average.", "The bands have a gap of 3.57 eV, against a gap of 2.78 eV in r²SCAN with spin–orbit coupling.", "Within 0.3 eV of their bottom, the conduction bands have minima at the zone-boundary point k = (0.5, 0.5, 0) (one valley). Here k is in the reciprocal axes of the conventional cell. Valleys with a barrier of under 15 meV between them count as one.", "The values without an axis are for grains of all orientations side by side. In so low a symmetry the axes are the conductivity's principal ones, which are found anew at each doping and temperature. It can conduct under 5% as well along the third as it does at best, so the coefficient there is of little use."]}, "run_times": {"this_property": ["r²SCAN+SOC single point with band energies, 8 runs (11 atoms, 72 k-points): from 8 s (bands at 16 k-points) to 48 s (bands at 107 k-points) on 16 vCPUs, summing to 3.7 min.", "Gaussian-process model of a hybrid's correction to the bands, 3 runs: 2 to 3 s each on 4 vCPUs (AMD EPYC), summing to 7 s.", "HSE06+SOC single point with band energies, 2 runs (11 atoms, 36 k-points, light settings): 3.0 min (bands at 20 k-points) and 5.3 min (bands at 28 k-points) on 16 vCPUs (AMD EPYC).", "BoltzTraP2, band interpolation and Boltzmann transport (11 atoms, 5 bands, 541 irreducible k-points): 9 s on 4 vCPUs (AMD EPYC).", "BoltzTraP2, band interpolation and search for valleys (11 atoms, 5 bands, 541 irreducible k-points): 7 s on 4 vCPUs (AMD EPYC).", "Together these used 3.2 vCPU-hours."]}}